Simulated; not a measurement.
{"formula": "Nd2Zn3Ge6", "space_group": "Cmcm", "property": "plasma frequency and Fermi velocity", "method": {"name": "r²SCAN", "program": "Our DFT code and BoltzTraP2 26.3.1", "known_error": "In our tests on 28 metals, its plasma frequencies missed the measured ones by 13% in the median and were mostly too high, most of all in the magnets Fe and FeSn, at 1.7 and 2.6 times the measured."}, "notes": ["BoltzTraP2 interpolated the bands from 11616 irreducible k-points. The sums over the Fermi surface are at 300 K, without spin–orbit coupling. The plasma frequency is Drude's, unscreened. All electrons are taken to have one mean free path λ, which isn't calculated. Correlations that make electrons heavier are left out.", "The remaining notes are on the crystal's structure and ground state.", "Nd is calculated as trivalent, with its 4f electrons held in the core, so their moment and levels are left out. Its PAW file is pslibrary's, regenerated with an added f projector that was set by agreement with VASP."], "structure": {"cell": {"a": 5.922, "b": 24.724, "c": 5.914}, "sites": [["Nd", "4c", 0, 0.1067, 0.25], ["Nd", "4c", 0, 0.3936, 0.25], ["Zn", "4c", 0, 0.6601, 0.25], ["Zn", "8e", 0.237, 0, 0], ["Ge", "4c", 0, 0.5585, 0.25], ["Ge", "4c", 0, 0.9327, 0.25], ["Ge", "16h", 0.2148, 0.2014, 0.5349]], "relaxed_in": "r²SCAN", "starting_structure": "a measured one from the Crystallography Open Database"}, "values": {"plasma_frequency_eV": 2.88, "rms_fermi_velocity_1e5_m_per_s": 5.49, "resistivity_times_mean_free_path_1e-16_ohm_m2": 35.9, "lowest_plasma_frequency_eV": 1.65, "highest_plasma_frequency_eV": 3.45, "resistivity_times_mean_free_path_along_best_axis_1e-16_ohm_m2": 26.6, "resistivity_times_mean_free_path_along_worst_axis_1e-16_ohm_m2": 83.6}, "ground_state": {"method": "r²SCAN", "program": "our DFT code", "energy_above_hull_meV_per_atom": 6, "magnetic_order_without_4f_moments": "none"}, "notes_on_the_results": {"notes": ["The plasma frequency is 3.45 eV along c, 3.21 along a and 1.65 along b, with a root mean square of 2.88. On their own k-mesh, these sums have 0.21 states per eV and atom at the Fermi level.", "The resistivity times λ is 26.6 × 10⁻¹⁶ Ω m² along c, 29.4 along a and 83.6 along b, with a harmonic mean of 35.9."]}, "run_times": {"this_property": ["Our DFT code, r²SCAN single point with band energies, 22 runs (22 atoms, 100 k-points): from 19 s (bands at 42 k-points) to 3.4 min (bands at 1,411 k-points) on 16 vCPUs (AMD EPYC), summing to 48 min.", "BoltzTraP2, band interpolation and Boltzmann transport, 5 runs (22 atoms): from 3 s (4 bands, 42 irreducible k-points) to 15 s (5 bands, 1,573 irreducible k-points) on 4 vCPUs (AMD EPYC), summing to 33 s.", "BoltzTraP2, band interpolation and Boltzmann transport, 2 runs (22 atoms, 5 bands): 54 s (4,232 irreducible k-points) and 8.0 min (11,616 irreducible k-points) on 32 vCPUs (AMD EPYC).", "Together these used 18 vCPU-hours."]}}